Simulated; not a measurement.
{"formula": "BaMg3Au2", "space_group": "P6/mmm", "property": "orbital make-up of the electronic states", "method": {"name": "r²SCAN, with Löwdin's projections of the states", "program": "our DFT code", "known_error": "In our tests on 61 crystals, our DFT code and VASP agreed within 0.05 eV on a centre and 1 point on a share nine times in ten, but another choice of orbitals often changes a share by 10 to 60% of itself, and typically moves a centre by 0.1 eV, or by 0.3 for an early metal's d and 0.7 for a metal's p."}, "notes": ["Our DFT code projects the states on free atoms' orbitals, made orthogonal by Löwdin's method, and our own script averages over energy, so counts and shares are approximate.", "A shell's centre is the mean energy of the middle 80% of its filled states, over all its element's atoms, and its marks are the means around their 10% and 90% points. Its count includes its share of the bonds, so a formally empty shell has one too.", "Energies are from the Fermi level, and states are counted down to −12 eV, or −17 for Ba 5p. A shell may have gaps between its marks, so its centre is a mean and needn't be a level. Weight in a distant band can pull a mark far out, and the centre too.", "Densities of states are of both spins, and are converged to about 5%, except beside narrow peaks and in dips. Those at the Fermi level are averaged over about 0.1 eV, so beside a steep edge they take in its tail.", "The empty d shell of Ba is projected on for the shares, and not for the counts.", "The d shell of Ba is wide enough to take in part of the neighbours' states, so its weight at the Fermi level can be too high.", "These states are calculated without spin–orbit coupling, which would split Au 5d and Ba 5p."], "caution": "Some of these results are doubtful; see the notes after them.", "values": {"filled_shells": {"Ba 5p": {"electrons_per_atom": 6.0, "centre_eV": -13.81, "lower_mark_eV": -14.2, "upper_mark_eV": -13.6}, "Au 5d": {"electrons_per_atom": 9.8, "centre_eV": -4.85, "lower_mark_eV": -5.4, "upper_mark_eV": -4.3}}, "states_at_the_fermi_level_per_eV_per_atom": 0.47, "mean_states_per_eV_per_atom_in_ranges_from_the_fermi_level": {"−1.5 to 0 eV": 0.39, "−0.3 to 0 eV": 0.44, "0 to 0.3 eV": 0.47, "0 to 1.5 eV": 0.53}, "shares_at_the_fermi_level_percent": {"Ba 5d": 31, "Au 5d": 3, "the rest": 66}, "states_at_the_fermi_level_per_eV_per_atom_of_its_element": {"Ba 5d": 0.86, "Au 5d": 0.046}}, "structure": {"cell": {"a": 10.658, "c": 4.464}, "sites": [["Ba", "1a", 0, 0, 0], ["Ba", "2d", "1/3", "2/3", 0.5], ["Mg", "3f", 0.5, 0, 0], ["Mg", "6k", 0.2985, 0, 0.5], ["Au", "6l", 0.1898, 0.3796, 0]], "relaxed_in": "r²SCAN", "starting_structure": "a calculated one from the Alexandria database"}, "ground_state": {"method": "r²SCAN", "program": "our DFT code", "energy_above_hull_meV_per_atom": 19, "magnetic_order": "none"}, "notes_on_the_results": {"notes": ["Within 1.5 eV of the Fermi level the density of states, per eV and atom and averaged over about 0.1 eV, is highest (0.70) at +0.95 eV. Within 1.5 eV of the Fermi level it is lowest (0.28) at −1.20 eV.", "The rest of the states lies in shells that aren't named, such as most elements' outer s, or in no orbital, as between the atoms. At the Fermi level it is so large that the named shells are a poor description. Most metals' empty p shells aren't projected on, so their neighbours' counts and shares take in part of that weight."]}, "run_times": {"this_property": ["Our DFT code, r²SCAN single point with density of states, 2 runs (18 atoms, 128 k-points, 735-point k-mesh for the density of states): 33 to 34 s each on 16 vCPUs (AMD EPYC).", "Of these, the runs added for the analysis of the shells (methods run: r²SCAN) used 8.8 vCPU-minutes.", "Of these, the runs added for the analysis of the Fermi level (methods run: r²SCAN) used 9.1 vCPU-minutes.", "A calculation may also rest on runs that weren't added for it."]}}